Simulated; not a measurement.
{"material": "amorphous SiO₂/largely crystalline HfO₂ with an oxide layer of V, at 10.9×10¹⁴ cations/cm²", "family": "thinner and thicker dipole layers between amorphous silica and largely crystalline hafnia", "design": {"dopant": "V", "codopant": null, "share": 50, "cations": 12}, "added_cations_1e14_per_cm2": {"V": 10.88}, "method": "Learned potentials made this structure. NEP89 quenched the two films, and PET-MAD relaxed them, and then, with every mass set to 25 u, melted the middle of the stack at 5000 K, held it at 3200 K for 4.5 ps, cooled it to 1400 K in 9 ps and then to 100 K, and relaxed it. r²SCAN at 500 eV (PAW, Γ point, dipole correction) then relaxed it for up to 12 steps, towards 0.12 eV/Å. Atoms tagged 0 stayed where the potentials put them, and those tagged 2 moved as one body. The undoped stacks' and crystalline oxides' values were calculated beforehand in the DFT code, with the same PAW files. A threshold shift is the vacuum step of a blank, which is the same stack with a layer of HfO₂, less this stack's. Each film's order is measured by the strongest Bragg peak of its outermost 12 cations, which is 1 in a perfect crystal. With only that many atoms, even a glass has a sizeable peak by chance. They are mostly atoms that are held during the melt, so either film can be less ordered nearer the layer. A cell counts only if a chain of bonds to oxygen joins the silica to the hafnia. By our own rule, a bond is within 1.25 times the sum of two covalent radii, or 3.1 Å for Ag, Cd, Hg, Tl, Pb, Bi and Po. This test wasn't applied to the blank's cells, or to those of the check against measurements. The blank's layer has as many cations as this one. What HSE06 adds to the blank is taken from a blank with eight.", "check_against_measurements": "At this dose the method failed its check. With La, Al and Y, mean shifts from the blank were 0.37 V off, where predicting no shift gives 0.29, though the three came out in the measured order. From the stack with no layer, which wasn't the check's zero, they were 0.20 V off. The measured values were interpolated or scaled from other doses, and the other elements and quantities are unchecked at this one. No measured shift was compared for V.", "limits": "There is no silicon channel, gate metal or fixed charge, and the layer was put at the interface by hand. The potentials have no explicit long-range electrostatics. PET-MAD's energies favour large dipoles more than r²SCAN's do, so it probably exaggerates differences between layers. The slab's free faces can set its gap. The melt's height is fixed by an assumed volume for each oxide, which the added thickness mostly repeats.", "zero_of_the_shifts": "The blank only adds HfO₂ to HfO₂, which should shift nothing, yet its vacuum step lies 0.41 ± 0.05 V from that of the stack with no layer, for an unknown cause. So the zero of these shifts is unsure by about that much, and those from the blank were mostly more negative than the measured ones.", "threshold_shift_of_all_cells_V": {"mean": -0.652, "standard_error": 0.079, "cells": 111, "mean_from_the_stack_with_no_layer": -0.259}, "r2SCAN": {"vacuum_step_hafnia_less_silica_eV": -1.476, "slab_gap_eV": 1.867, "highest_filled_state_shares": {"O": 0.95, "Si": 0.0, "Hf": 0.05, "V": 0.0}, "lowest_empty_state_shares": {"O": 0.23, "Si": 0.0, "Hf": 0.02, "V": 0.76}, "threshold_shift_V": -0.334, "largest_force_left_eV_per_angstrom": 0.093, "dopants": {"V": {"effective_coordination_number": 3.85, "oxygen_bond_angstrom": 1.714, "share_of_its_oxygens_on_Si": 0.23, "share_of_its_oxygens_on_Hf": 0.51}}, "strongest_Bragg_peak_of_the_outermost": {"Hf": 1.0, "Si": 0.48}, "fewest_bonds_to_cut_to_part_the_films": 4, "Si_O_Si_bridges": 43, "oxygens_on_one_Si": 10, "O_O_bonds": 0}, "structure_from_the_learned_potentials": {"cell_angstrom": [10.5, 10.5, 32.0], "elements": "O Si Si Si O O O Si O O O Si Si O Si O Si Si Si O Si O O Si O O O Si Si O O O O O Si O O Si O O Si O O O O Si O O Si O O O O Si O Si O O O Si Si O O Si O O O O O O O O Hf O O Hf O O O O Hf O O Hf Hf O Hf O O O Hf O Hf O O O O O Hf O Hf O O O Hf O O Hf O O Hf Hf O O Hf O O O O Hf Hf O O O O Hf O Hf O O Hf O O O Hf O O O Hf O Hf O O Hf O O V V V V O O O O O V V O O O O O O V O O O V O O O O O V V O O O V O O V O O O O", "tags": "111000111110010001101110010110011100010110000011001010110000011100100001212122111212211222111112212121112212111121222211221111222212112222221121111111111111111111111111111111111111111111", "positions_angstrom": [[3.148, 5.072, 12.237], [4.057, 5.235, 10.939], [6.711, 7.019, 9.275], [1.159, 3.825, 6.123], [6.919, 7.622, 6.139], [6.469, 1.469, 6.36], [10.258, 4.221, 10.107], [9.726, 4.104, 11.644], [9.267, 0.262, 13.153], [7.851, 0.794, 11.176], [0.494, 8.791, 13.162], [8.874, 3.632, 6.449], [10.361, 4.846, 8.624], [4.713, 0.905, 13.03], [3.841, 4.795, 5.927], [1.033, 4.197, 7.71], [7.846, 0.888, 7.038], [7.009, 1.337, 9.923], [4.076, 0.049, 10.226], [4.77, 3.497, 5.528], [7.054, 4.481, 10.636], [10.441, 0.544, 10.694], [2.631, 7.769, 12.931], [8.081, 8.376, 7.023], [1.217, 0.791, 8.36], [8.188, 4.607, 11.773], [1.856, 8.238, 7.541], [6.924, 7.782, 12.29], [0.79, 10.262, 9.595], [8.982, 2.022, 6.742], [10.392, 9.069, 8.993], [6.557, 6.543, 13.278], [6.379, 7.606, 10.767], [8.527, 8.022, 12.293], [2.26, 1.358, 7.257], [3.602, 4.779, 7.526], [3.718, 9.927, 8.75], [9.338, 1.053, 11.746], [2.317, 4.683, 5.335], [7.078, 2.961, 10.078], [3.19, 4.273, 13.632], [7.567, 8.204, 8.582], [1.594, 2.268, 6.108], [10.159, 4.002, 5.497], [4.715, 6.122, 5.605], [6.066, 3.047, 6.411], [0.104, 4.928, 12.701], [5.495, 0.81, 9.973], [0.318, 7.854, 8.016], [0.245, 6.421, 8.79], [1.955, 9.396, 10.398], [8.157, 9.908, 6.482], [2.83, 2.744, 13.244], [4.162, 3.597, 8.469], [9.731, 2.559, 12.075], [4.894, 9.791, 12.958], [7.372, 3.883, 5.887], [3.384, 2.216, 8.07], [7.768, 0.681, 8.623], [3.17, 9.232, 7.374], [5.41, 7.195, 6.615], [3.763, 3.99, 9.948], [7.451, 5.605, 9.533], [3.171, 1.326, 12.617], [5.585, 6.609, 8.13], [2.811, 0.039, 6.481], [3.127, 1.19, 10.976], [9.612, 7.793, 6.896], [8.996, 4.578, 7.771], [4.389, 8.449, 6.683], [5.712, 3.369, 7.983], [6.351, 9.142, 12.995], [4.277, 10.489, 26.237], [1.357, 9.171, 23.039], [5.75, 10.49, 24.852], [2.902, 10.365, 22.547], [2.985, 8.746, 26.609], [8.27, 6.988, 24.657], [1.503, 5.696, 19.634], [5.622, 7.404, 20.878], [8.417, 3.488, 22.412], [8.273, 3.489, 24.658], [9.034, 8.83, 15.049], [4.278, 3.489, 26.239], [6.862, 5.242, 25.143], [4.359, 8.978, 22.736], [10.241, 7.949, 16.522], [5.745, 6.99, 24.849], [0.178, 1.739, 26.66], [0.178, 8.74, 26.662], [0.282, 1.965, 20.388], [4.95, 1.518, 16.406], [5.818, 1.92, 21.404], [6.965, 8.402, 22.961], [9.618, 5.166, 22.852], [3.024, 10.49, 24.651], [5.425, 8.738, 26.665], [4.333, 5.174, 19.783], [9.53, 3.489, 26.24], [1.231, 6.53, 17.057], [1.611, 5.244, 25.138], [1.678, 1.594, 23.012], [9.919, 7.452, 18.706], [7.136, 3.456, 20.826], [1.615, 1.741, 25.136], [0.494, 6.992, 24.847], [9.616, 9.843, 17.303], [6.865, 1.739, 25.145], [4.815, 3.822, 21.811], [6.993, 2.001, 22.998], [6.08, 5.327, 20.771], [8.582, 6.89, 22.459], [5.75, 3.49, 24.852], [7.06, 5.367, 22.747], [1.614, 8.742, 25.135], [0.499, 10.491, 24.846], [0.176, 5.241, 26.662], [5.423, 5.241, 26.665], [4.719, 4.421, 14.16], [3.094, 3.258, 22.589], [9.527, 6.99, 26.239], [8.276, 10.483, 24.659], [9.23, 8.909, 22.145], [3.248, 10.17, 20.576], [9.915, 3.744, 20.802], [10.12, 10.441, 22.895], [3.022, 3.492, 24.655], [9.532, 10.487, 26.238], [8.236, 5.242, 26.613], [8.238, 1.742, 26.614], [10.395, 8.652, 20.281], [2.982, 5.246, 26.608], [8.079, 6.456, 20.472], [6.827, 5.322, 18.687], [6.863, 8.74, 25.142], [3.018, 6.999, 24.653], [0.497, 3.492, 24.847], [2.986, 1.742, 26.608], [4.274, 6.992, 26.238], [5.426, 1.739, 26.665], [0.686, 5.153, 21.471], [0.048, 7.034, 21.429], [8.236, 8.739, 26.615], [3.41, 3.67, 19.088], [1.953, 4.958, 22.95], [2.136, 0.249, 13.315], [5.759, 8.824, 21.801], [6.276, 4.217, 17.349], [8.603, 0.103, 18.393], [5.847, 5.678, 14.666], [8.253, 6.97, 17.103], [10.128, 3.949, 15.269], [5.063, 6.725, 15.534], [4.011, 9.284, 14.251], [2.129, 4.887, 14.661], [8.513, 6.238, 18.568], [5.371, 1.074, 17.851], [3.641, 6.717, 10.399], [6.898, 4.754, 15.784], [9.404, 1.519, 18.988], [1.488, 8.868, 15.531], [0.517, 0.016, 21.013], [6.9, 0.162, 17.859], [9.404, 9.05, 13.442], [4.187, 1.488, 22.506], [2.044, 3.296, 20.78], [6.083, 10.382, 21.061], [0.354, 5.093, 14.45], [10.239, 6.6, 15.006], [4.039, 10.303, 18.046], [4.613, 4.123, 17.391], [9.598, 4.924, 18.227], [5.63, 4.961, 11.24], [2.377, 7.789, 11.177], [2.612, 10.342, 19.037], [1.044, 6.992, 11.074], [1.465, 9.072, 18.915], [4.75, 2.096, 19.333], [2.242, 9.12, 14.046], [8.631, 9.554, 19.699], [9.538, 1.722, 22.174], [0.89, 5.293, 18.109], [1.841, 3.939, 17.769], [6.8, 2.723, 17.755], [4.312, 9.422, 11.436], [1.826, 1.37, 18.989]]}, "structure_after_r2SCAN": {"cell_angstrom": [10.5, 10.5, 32.0], "elements": "O Si Si Si O O O Si O O O Si Si O Si O Si Si Si O Si O O Si O O O Si Si O O O O O Si O O Si O O Si O O O O Si O O Si O O O O Si O Si O O O Si Si O O Si O O O O O O O O Hf O O Hf O O O O Hf O O Hf Hf O Hf O O O Hf O Hf O O O O O Hf O Hf O O O Hf O O Hf O O Hf Hf O O Hf O O O O Hf Hf O O O O Hf O Hf O O Hf O O O Hf O O O Hf O Hf O O Hf O O V V V V O O O O O V V O O O O O O V O O O V O O O O O V V O O O V O O V O O O O", "tags": "111000111110010001101110010110011100010110000011001010110000011100100001212122111212211222111112212121112212111121222211221111222212112222221121111111111111111111111111111111111111111111", "positions_angstrom": [[3.316, 5.123, 12.312], [4.131, 5.226, 10.944], [6.739, 6.996, 9.26], [1.159, 3.825, 6.123], [6.919, 7.622, 6.139], [6.469, 1.469, 6.36], [10.291, 4.214, 10.11], [9.779, 4.094, 11.655], [9.355, 0.2, 13.16], [7.89, 0.79, 11.19], [0.713, 8.819, 13.134], [8.874, 3.632, 6.449], [10.361, 4.846, 8.624], [4.926, 0.907, 12.923], [3.841, 4.795, 5.927], [1.033, 4.197, 7.71], [7.846, 0.888, 7.038], [7.068, 1.353, 9.928], [4.162, 0.064, 10.18], [4.77, 3.497, 5.528], [7.126, 4.48, 10.623], [10.481, 0.545, 10.706], [2.81, 7.747, 12.844], [8.081, 8.376, 7.023], [1.217, 0.791, 8.36], [8.253, 4.636, 11.765], [1.856, 8.238, 7.541], [7.113, 7.756, 12.278], [0.806, 10.253, 9.596], [8.982, 2.022, 6.742], [10.392, 9.069, 8.993], [6.63, 6.571, 13.279], [6.51, 7.558, 10.783], [8.723, 7.912, 12.384], [2.26, 1.358, 7.257], [3.602, 4.779, 7.526], [3.718, 9.927, 8.75], [9.378, 1.031, 11.77], [2.317, 4.683, 5.335], [7.174, 2.968, 10.06], [3.408, 4.26, 13.666], [7.567, 8.204, 8.582], [1.594, 2.268, 6.108], [10.159, 4.002, 5.497], [4.715, 6.122, 5.605], [6.066, 3.047, 6.411], [0.185, 4.889, 12.719], [5.541, 0.87, 9.921], [0.318, 7.854, 8.016], [0.245, 6.421, 8.79], [1.964, 9.36, 10.394], [8.157, 9.908, 6.482], [3.09, 2.754, 13.188], [4.162, 3.597, 8.469], [9.75, 2.549, 12.094], [5.122, 9.8, 12.829], [7.372, 3.883, 5.887], [3.384, 2.216, 8.07], [7.768, 0.681, 8.623], [3.17, 9.232, 7.374], [5.41, 7.195, 6.615], [3.787, 3.987, 9.961], [7.48, 5.583, 9.492], [3.371, 1.326, 12.579], [5.585, 6.609, 8.13], [2.811, 0.039, 6.481], [3.202, 1.166, 10.956], [9.612, 7.793, 6.896], [8.996, 4.578, 7.771], [4.389, 8.449, 6.683], [5.712, 3.369, 7.983], [6.584, 9.18, 12.872], [5.406, 10.514, 26.273], [2.452, 9.207, 23.07], [6.879, 10.516, 24.888], [4.0, 10.384, 22.579], [4.114, 8.772, 26.645], [9.399, 7.014, 24.693], [2.448, 5.804, 19.618], [6.589, 7.393, 20.969], [9.485, 3.555, 22.442], [9.402, 3.515, 24.695], [9.448, 8.754, 15.117], [5.407, 3.515, 26.275], [7.991, 5.268, 25.179], [5.458, 9.013, 22.855], [10.801, 7.892, 16.546], [6.874, 7.016, 24.886], [1.308, 1.765, 26.696], [1.307, 8.766, 26.698], [1.323, 2.032, 20.443], [5.861, 1.574, 16.442], [6.906, 1.94, 21.452], [8.049, 8.408, 22.985], [10.719, 5.209, 22.899], [4.153, 10.516, 24.687], [6.554, 8.764, 26.701], [5.247, 5.042, 19.939], [10.659, 3.515, 26.276], [1.95, 6.555, 16.984], [2.74, 5.27, 25.174], [2.778, 1.617, 23.056], [10.82, 7.5, 18.744], [8.176, 3.492, 20.854], [2.744, 1.767, 25.172], [1.623, 7.018, 24.883], [10.471, 9.884, 17.259], [7.994, 1.765, 25.181], [5.942, 3.86, 22.011], [8.092, 2.014, 23.019], [7.015, 5.307, 20.875], [9.671, 6.937, 22.534], [6.879, 3.516, 24.888], [8.171, 5.375, 22.813], [2.743, 8.768, 25.171], [1.628, 10.517, 24.882], [1.305, 5.267, 26.698], [6.552, 5.266, 26.701], [4.91, 4.439, 14.262], [4.159, 3.313, 22.633], [10.656, 7.016, 26.275], [9.405, 10.509, 24.695], [10.309, 8.961, 22.204], [4.308, 10.037, 20.616], [10.952, 3.816, 20.832], [11.212, 10.491, 22.939], [4.151, 3.518, 24.691], [10.661, 10.513, 26.274], [9.365, 5.268, 26.649], [9.368, 1.768, 26.65], [11.414, 8.708, 20.285], [4.111, 5.271, 26.645], [9.054, 6.504, 20.546], [7.678, 5.364, 18.781], [7.992, 8.766, 25.178], [4.147, 7.025, 24.689], [1.626, 3.518, 24.883], [4.115, 1.768, 26.644], [5.404, 7.017, 26.274], [6.555, 1.765, 26.701], [1.756, 5.215, 21.505], [1.053, 7.078, 21.432], [9.365, 8.765, 26.651], [4.277, 3.644, 19.077], [3.044, 5.02, 22.986], [2.367, 0.27, 13.332], [6.807, 8.827, 21.86], [7.079, 4.4, 17.338], [9.614, 0.208, 18.423], [6.053, 5.719, 14.716], [8.914, 7.131, 17.354], [10.251, 3.781, 15.226], [5.295, 6.764, 15.608], [4.277, 9.245, 14.12], [2.273, 4.716, 14.698], [9.353, 6.301, 18.737], [6.318, 1.152, 17.884], [3.703, 6.692, 10.369], [7.375, 5.01, 15.7], [10.505, 1.584, 18.99], [1.886, 8.832, 15.465], [1.559, 0.07, 21.045], [7.899, 0.352, 17.99], [9.627, 9.003, 13.486], [5.229, 1.524, 22.444], [3.046, 3.379, 20.86], [7.138, 10.382, 21.118], [0.511, 4.94, 14.47], [10.559, 6.444, 15.164], [5.038, 10.329, 18.081], [5.419, 4.229, 17.442], [10.442, 5.008, 18.276], [5.7, 4.932, 11.229], [2.416, 7.747, 11.121], [3.652, 10.371, 19.107], [1.105, 6.908, 11.079], [2.443, 9.182, 18.914], [5.749, 2.157, 19.345], [2.517, 9.108, 13.951], [9.676, 9.66, 19.733], [10.647, 1.801, 22.238], [1.726, 5.38, 18.137], [2.634, 3.973, 17.829], [7.676, 2.912, 17.6], [4.465, 9.426, 11.349], [2.976, 1.476, 19.132]]}, "notes_on_the_results": {"note": "This is one small cell. Its step scatters from cell to cell by 0.6 to 1.2 V, depending on the layer, so only the mean of many is a prediction. A state's shares are as the DFT code divides it among the atoms, and another division would give other shares. In 27 of the 111 cells in the mean, cutting 3 bonds or fewer would part the two films. The other 84 have a mean shift of −0.61 ± 0.08 V."}, "run_times": ["melt and quench of 2 cells with the learned potential PET-MAD, 64 runs (186 atoms): 2,496 to 8,073 s each on 4 vCPUs (AMD EPYC, Intel Xeon).", "r²SCAN relaxation, 127 runs (186 atoms): 136 to 1,476 s each on 16 vCPUs (AMD EPYC, Intel Xeon).", "HSE06 single point, 4 runs (186 atoms): 783 to 1,793 s each on 16 vCPUs (AMD EPYC, Intel Xeon)."]}